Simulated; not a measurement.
{"formula": "Gd3NbO7", "space_group": "P-1", "property": "electronic permittivity and Born charges", "method": {"name": "HSE06 perturbation theory, with the ions held, on the structure from r²SCAN, in its magnetic order and averaged over that order's domains", "program": "dft", "known_error": "In our tests of HSE06 on 15 magnetic insulators, beside four in which it gave no value or didn't finish, the electronic permittivity was typically 6% from the measured one, and no crystal's mean error was much over 10%, except in two compounds of Eu, whose values were 20 and 51% too high."}, "notes": ["The indices and the reflectance, at normal incidence, hold well below the gap and above the vibrations, and the polarisability is by Clausius and Mossotti's relation. A single permittivity is a mean over directions, and the single index and the reflectance follow from the mean electronic permittivity. The principal indices are listed lowest first, and the birefringence is their spread.", "Tensors have x along a and y in the plane of a and b, and a Born tensor is that of the atom at its site's listed position, with a row for each direction of the field. An element's sites are numbered in the structure's order.", "The structure's stability wasn't tested in HSE06.", "The remaining notes are on the crystal's structure and ground state.", "In a wide-gap oxide of Ti, V, Nb, Ta, Mo or W, the gap in r²SCAN is typically 0 to 15% below the measured edge of absorption, by our tests.", "r²SCAN can choose the wrong magnetic order, or give one to a crystal that really has none."], "caution": "Some of these results are doubtful; see the notes after them.", "structure": {"cell": {"a": 6.41, "b": 6.522, "c": 7.625, "alpha": 73.17, "beta": 89.82, "gamma": 82.61}, "sites": [["Gd", "2i", 0.2613, 0.4645, 0.383], ["Gd", "2i", 0.2609, 0.4597, 0.8898], ["Gd", "2i", 0.4537, 0.9931, 0.7502], ["Nb", "1a", 0, 0, 0], ["Nb", "1b", 0, 0, 0.5], ["O", "2i", 0.0767, 0.6727, 0.1015], ["O", "2i", 0.0788, 0.6796, 0.5567], ["O", "2i", 0.0811, 0.9644, 0.7598], ["O", "2i", 0.2879, 0.0689, 0.0158], ["O", "2i", 0.2889, 0.0699, 0.4504], ["O", "2i", 0.4421, 0.3496, 0.6645], ["O", "2i", 0.4575, 0.3623, 0.1587]], "relaxed_in": "r²SCAN", "starting_structure": "a calculated one from the Alexandria database"}, "values": {"electronic_permittivity": 4.31, "refractive_index": 2.08, "principal_refractive_indices": [2.045, 2.074, 2.107], "birefringence": 0.062, "reflectance_below_the_gap": 0.122, "electronic_polarisability_Å3_per_formula_unit": 18.9, "electronic_permittivity_tensor": [[4.27, 0.11, -0.04], [0.11, 4.35, 0], [-0.04, 0, 4.29]], "born_charges_e": [{"site": "Gd1", "mean": 4.0, "tensor": [[3.94, 0.17, -0.12], [0, 3.9, 0.07], [-0.07, 0.03, 4.16]]}, {"site": "Gd2", "mean": 3.92, "tensor": [[4.0, 0.51, -0.11], [0.4, 3.89, 0.08], [-0.05, 0.12, 3.87]]}, {"site": "Gd3", "mean": 4.05, "tensor": [[4.15, -0.55, 0.15], [-0.33, 4.23, -0.16], [0.05, -0.17, 3.78]]}, {"site": "Nb1", "mean": 7.18, "tensor": [[6.95, 0.52, -0.61], [0.4, 7.11, 0.23], [-1.34, 0.6, 7.48]]}, {"site": "Nb2", "mean": 7.22, "tensor": [[6.87, 0.65, 0.19], [0.94, 7.15, 0.18], [0.91, -0.16, 7.64]]}, {"site": "O1", "mean": -2.71, "tensor": [[-2.12, 0.22, -0.18], [0.11, -3.63, 0.66], [-0.1, 0.75, -2.38]]}, {"site": "O2", "mean": -2.73, "tensor": [[-2.01, 0.35, 0.04], [0.17, -4.11, 0.32], [0.02, 0.25, -2.08]]}, {"site": "O3", "mean": -3.0, "tensor": [[-1.99, 0.07, 0.02], [0.07, -1.71, -1.22], [0.03, -1.24, -5.3]]}, {"site": "O4", "mean": -2.71, "tensor": [[-3.95, -0.58, -0.13], [-0.58, -2.04, -0.02], [-0.27, -0.09, -2.14]]}, {"site": "O5", "mean": -2.72, "tensor": [[-3.94, -0.31, 0.4], [-0.29, -1.99, -0.09], [0.54, -0.04, -2.23]]}, {"site": "O6", "mean": -2.62, "tensor": [[-2.35, -0.24, 0.07], [-0.16, -2.85, 0.09], [0.1, 0.05, -2.67]]}, {"site": "O7", "mean": -2.67, "tensor": [[-2.62, -0.22, 0.06], [-0.05, -2.83, 0.07], [-0.04, 0.12, -2.56]]}]}, "ground_state": {"method": "r²SCAN", "program": "dft", "energy_above_hull_meV_per_atom": 0, "magnetic_order": "ferrimagnetic", "kind_of_order_is_decided_in_this_method": false}, "notes_on_the_results": {"notes": ["Those differ slightly, which adds to the error of any difference between the runs, and can by itself fail a check.", "The field's first k-mesh was too coarse, so HSE06's response is from a finer one.", "The remaining notes are on the crystal's structure and ground state.", "The magnetic order is undecided, since the lowest states are too close to rank with confidence. Its opposed Gd moments are equal, as in an antiferromagnet, and it counts as ferrimagnetic only because no symmetry relates their sites.", "The gap depends on the order: in r²SCAN and on the same k-points, another state, with a net moment of 7.0 μB per formula unit, has a gap that is 0.06 eV narrower."]}, "run_times": {"this_property": ["HSE06 single point (22 atoms, 12 k-points, spin-polarised): 43 s on 16 vCPUs (AMD EPYC).", "HSE06 DFPT permittivity and Born charges with their ground state (22 atoms, 12 k-points, spin-polarised): 19 min on 32 vCPUs (AMD EPYC).", "PBEsol single point (22 atoms, 36 k-points, spin-polarised): 42 s on 4 vCPUs (AMD EPYC).", "PBEsol single point (22 atoms, 144 k-points, spin-polarised): 53 s on 16 vCPUs (AMD EPYC).", "PBEsol single point with band energies, 2 runs (22 atoms, 144 k-points, spin-polarised): 83 s (bands at 31 k-points) and 97 s (bands at 146 k-points) on 16 vCPUs (AMD EPYC).", "PBEsol DFPT permittivity and Born charges with their ground state (22 atoms, 12 k-points, spin-polarised): 90 s on 16 vCPUs (AMD EPYC).", "PBEsol DFPT permittivity and Born charges with their ground state (22 atoms, 48 k-points, further k-points of its own for the field's response, spin-polarised): 2.8 min on 16 vCPUs (AMD EPYC).", "HSE06 DFPT permittivity and Born charges with their ground state (22 atoms, 45 k-points, further k-points of its own for the field's response, spin-polarised): 16 min on 32 vCPUs (AMD EPYC).", "Together these used 21 vCPU-hours."]}}